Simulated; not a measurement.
{"formula": "NaLiMnCl6", "space_group": "P312", "property": "magnetocrystalline anisotropy and orbital moments", "method": {"name": "r²SCAN with spin–orbit coupling, in the projected form, by second variation", "program": "dft", "known_error": "On insulators with first-row d³ or high-spin d⁵ ions in our tests, it missed the measured anisotropy by up to 0.35 meV per magnetic atom. On eight of those in the DFT code, second variation missed by up to 0.13 meV, which was half of that crystal's measured value, and gave the wrong sign for one with a tiny anisotropy. r²SCAN has no unique form for spins that can tilt. On 60 random magnets with small cells, in the DFT code but with older PAW data and coarser k-meshes, the spin–orbit part in its multicollinear form, which we trust less, differed from the projected form's by a median of 21%, and had the other sign for 6. In the projected form, second variation came within 10% of self-consistent runs for 56 of the 58 of those that had both."}, "notes": ["These values belong to the calculated collinear order, which may well not be the real one, and another order would have others.", "The anisotropy is for 0 K, and includes the dipolar energy.", "The remaining notes are on the crystal's structure and ground state.", "In our tests on five chlorides and bromides, the gap in r²SCAN with a U was up to 1.5 eV too narrow.", "r²SCAN+U can choose the wrong magnetic order, or give one to a crystal that really has none."], "caution": "Some of these results are doubtful; see the notes after them.", "structure": {"cell": {"a": 6.243, "c": 6.056}, "sites": [["Na", "1a", 0, 0, 0], ["Li", "1d", "1/3", "2/3", 0.5], ["Mn", "1f", "2/3", "1/3", 0.5], ["Cl", "6l", 0.3748, 0.0255, 0.7196]], "relaxed_in": "r²SCAN+U (U = 1.7 eV on Mn)", "starting_structure": "a calculated one from the Alexandria database"}, "values": {"anisotropy_constant_MJ_per_m3": -0.0086, "anisotropy_energy_meV_per_magnetic_atom": -0.011, "easy_plane_at_right_angles_to": "c", "direction_is_clear_of_the_known_error": false, "spin_magnetisation_T": 0.17}, "ground_state": {"method": "r²SCAN+U", "program": "dft", "energy_above_hull_meV_per_atom": 27, "magnetic_order": "ferromagnetic", "kind_of_order_is_decided_in_this_method": false}, "notes_on_the_results": {"notes": ["Spin–orbit coupling is added to the collinear state by second variation. In r²SCAN the spin moments within atomic spheres are Mn 2.92 μB. This calculation leaves out the U, so its moments and gap differ from the ground state's. Without spin–orbit coupling, and on a rough k-mesh, the gap is about 1.5 eV.", "The spins come out lying in the plane at right angles to c. Along c they cost 0.0110 meV per magnetic atom more, so K = −0.0086 MJ/m³, to within about 0.0005 from the k-points and their smearing. K is less than semilocal functionals usually miss by in an insulator, so which direction is easier isn't settled.", "In meV per magnetic atom, the energy along [1 −1 0] less that along c is made of −0.0100 from spin–orbit coupling in second variation and −0.0010 from the dipolar fields between the atoms (without a sample's shape). Half the change in each element's spin–orbit energy is Na +0.0000, Li +0.0000, Mn −0.0071, Cl −0.0027. That splits what two elements cause together equally between them, and would add up to the first part if second order were exact.", "Orbital moments projected on orthogonalised (Löwdin) atomic orbitals are all under 0.002 μB.", "The anisotropy field 2|K|/M would be 0.127 T, but no field, magnetic hardness or energy product is given as a value, since K's sign isn't settled.", "The dipolar part is summed over the spin density of the run without spin–orbit coupling. It leaves out each atom's field on itself, taking an atom to be all the points that lie nearest to it. With touching spheres as the atoms, it would be −0.0011 meV per magnetic atom, in place of −0.0010.", "In its projected form, r²SCAN sees the spin density only along the direction that is being tested, so a tilt of the spins away from that direction has no exchange field.", "The finest k-mesh has 512 points, with a smearing of 0.05 eV. The directions are compared by their free energies at that smearing. The PAW data and the cutoff, of 528 eV, are the defaults of the DFT code.", "The remaining notes are on the crystal's structure and ground state.", "The magnetic order is undecided, since the lowest states are too close to rank with confidence.", "The gap depends on the order: in r²SCAN+U and on the same k-points, another state, with opposed spins and no net moment, has a gap that is 0.14 eV wider."]}, "run_times": {"this_property": ["r²SCAN single point (9 atoms, 4×4×4 k-mesh, spin-polarised): 25 s on 4 vCPUs (Intel Xeon).", "NumPy and SciPy, dipolar sum over the spin density: 8 s on 4 vCPUs (Intel Xeon).", "r²SCAN single point with force-theorem magnetic anisotropy, continued from the converged state (9 atoms, 4×4×4 k-mesh, 8×8×8 k-mesh for the non-self-consistent bands, spin-polarised): 80 s on 4 vCPUs (Intel Xeon).", "Together these used 7.5 vCPU-minutes."]}}